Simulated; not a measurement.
{"formula": "Rh2O3", "space_group": "Pbcn", "property": "surface energy and band edges", "of": {"face": "(1 0 0)", "termination": "O, with Rh at 0.33 Å beneath it as cut"}, "method": {"name": "r²SCAN on a slab, with HSE06 for the band edges that are marked so", "program": "dft", "known_error": "In our tests on ten faces, ionisation energies were on average 0.4 eV off in HSE06 and 0.8 in r²SCAN, and up to 1.1 and 1.7 too low (MgO), and seven faces' affinities 0.3 and 0.4 eV off on average, and up to 0.9 and 1.2; the surface energy is untested."}, "notes": ["The band edges are the crystal's own, and leave out the face's states in the gap.", "The cut breaks 14.3 Rh–O (2.06 Å) bonds per nm², for the two new faces together.", "The slab is bare and stoichiometric. A learned potential (PET-OMat) chose its cut and starting positions, from which r²SCAN relaxed it, with its middle held. A reconstruction may have been missed.", "The remaining notes are on the crystal's structure and ground state.", "The measured crystal that matches it was made under high pressure, and may be only metastable at normal pressure."], "caution": "The crystal's structure or ground state is in some doubt; see the notes after the results.", "structure": {"cell": {"a": 7.265, "b": 5.183, "c": 5.389}, "sites": [["Rh", "8d", 0.1063, 0.2497, 0.0308], ["O", "4c", 0, 0.5511, 0.25], ["O", "8d", 0.1512, 0.1062, 0.3872]], "relaxed_in": "r²SCAN", "starting_structure": "a measured one from the Crystallography Open Database", "slab": {"atoms": 60, "thickness_A": 21.8, "surface_cell": {"a": 5.18, "b": 5.39, "gamma": 90.0}}}, "values": {"surface_energy_J_per_m2": 1.57, "ionisation_energy_eV": 4.99, "electron_affinity_eV": 4.01, "ionisation_energy_hse06_eV": 5.78, "electron_affinity_hse06_eV": 3.24, "gap_at_face_eV": 0.81, "filled_surface_states_above_valence_top_eV": 0.17, "tensile_surface_stress_averaged_over_directions_N_per_m": -0.4, "outer_atoms_move_out_from_slab_middle_A": {"O": -0.04}}, "ground_state": {"method": "r²SCAN", "program": "dft", "energy_above_hull_meV_per_atom": 0, "magnetic_order": "none"}, "notes_on_the_results": {"notes": ["The remaining notes are on the crystal's structure and ground state.", "In our tests on compounds of Rh, Ir, Pd, Pt or Au with oxygen or a halogen, so narrow a gap in r²SCAN was typically 45 to 65% narrower than HSE06's, which may itself be too wide."]}, "run_times": {"this_property": ["The learned potential PET-OMat, first guess at the structure, which DFT may not use (20 atoms): 8 s on 4 vCPUs (Intel Xeon).", "The learned potential PET-OMat, screening and relaxations of candidate slabs, 3 runs (at most 128 atoms): from 85 s (1 face) to 5.1 min (12 faces) on 16 vCPUs (AMD EPYC), summing to 8.1 min.", "r²SCAN relaxation in a fixed cell, 8 runs (cell with vacuum): from 22 s (40 atoms, 20 k-points, 6 steps) to 74 s (60 atoms, 35 k-points, 5 steps) on 16 vCPUs (AMD EPYC), summing to 5.6 min.", "r²SCAN single point, 10 runs: from 20 s (20 atoms, 1,144 k-points) to 2.9 min (60 atoms, 88 k-points, cell with vacuum) on 16 vCPUs (AMD EPYC), summing to 11 min.", "r²SCAN single point, 5 runs: from 17 s to 43 s (both of those: 40 atoms, 12 k-points, cell with vacuum) on 4 vCPUs (AMD EPYC), summing to 2.1 min.", "r²SCAN single point with band energies, 2 runs (60 atoms, cell with vacuum): 65 s (36 k-points, bands at 28 k-points) and 2.9 min (88 k-points, bands at 29 k-points) on 16 vCPUs (AMD EPYC).", "r²SCAN single point with band energies, 2 runs (20 atoms, bands at 1 k-point): 11 s (90 k-points) and 15 s (96 k-points) on 4 vCPUs (AMD EPYC).", "HSE06 single point with band energies (20 atoms, 90 k-points, bands at 4 k-points): 80 s on 16 vCPUs (Intel Xeon).", "HSE06 single point, 3 runs (40 atoms, 12 k-points, cell with vacuum): 85 s to 2.8 min each on 16 vCPUs (AMD EPYC), summing to 5.7 min.", "Together these used 9.6 vCPU-hours.", "These runs were for 4 cuts of its faces together."]}}